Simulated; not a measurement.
{"material": "amorphous B₂Si₂O₇ on SiGe", "family": "amorphous insulators on silicon, germanium and other cubic channels", "design": {"channel": "SiGe", "host": "B", "guest": "Si", "share": 0.5, "nitrogen": 0}, "what": "one periodic stack of amorphous B₂Si₂O₇ and SiGe(001), with two interfaces", "formula": "B26Ge44O107Si70", "method": "A stack is periodic, with two abrupt interfaces on SiGe(001), and has no native oxide, interlayer, hydrogen or fixed charge. The insulator has just enough extra anions to take the electrons of the faces' cut bonds. The channel is an unstrained, ordered cell of eight atoms, and not a random alloy. The insulator was melted and quenched between the faces by the learned potential PET-MAD, with every mass set to 25 u, under restraints that keep the channel whole, its back bonds free of anions, the anions apart and the film unpolarised. Then r²SCAN relaxed it for up to about eight steps at one k-point, with the channel's inner planes held, and lined up the two sides by the potentials at their atoms. The insulator's edges are medians over 6 cells of the glass alone, which PET-MAD quenched and r²SCAN relaxed. They are from PBE0 with 1/ε∞ of exact exchange, in one snapshot of PET-MAD's zero-point and 300 K vibrations. The channel's edges are HSE06's at r²SCAN's lattice, with the valence edge raised as spin–orbit coupling raises r²SCAN's. The code is our DFT code, but for the channel's lattice and spin–orbit shift and the glass's ε∞, which are VASP's.", "check_against_measurements": {"summary": "This method failed its check, against internal photoemission from one group on 12 channels and photoemission from seven groups on silicon. Between channels, a change in the insulator's conduction edge over the channel's valence edge was 0.68 eV off (root mean square), where 0.5 was allowed and predicting no change gives 0.70. A change of insulator was 0.69 eV off for electrons, against 0.64, and 0.87 for holes, against 0.92. Without silica, both were about twice as far off as predicting no change. Against internal photoemission, the conduction edges of insulators other than silica lay 0.5 eV too low on silicon, on average, and 0.5 eV too high on germanium. Barriers for holes were 0.7 eV too high on average, and Al₂O₃'s and HfO₂'s on silicon 0.9 to 2.3 eV too high. Nine of the alloy channels weren't compared, SiGe among them. The channel's gap, which the barrier for electrons subtracts, is unchecked, as are the density, the permittivity and the bonds.", "properties": {}}, "caveats": ["The potential feels no long-range field, and it sets where the ions near the interface end up, and so the interface's dipole. Melting eight pairs again in r²SCAN moved their mean barriers by up to 0.7 eV, and the standard errors leave that out.", "A stack has a gap if r²SCAN gives it over 0.3 eV at its one k-point. The others are averaged in, and the mean is unsound if they are the majority.", "By our own rule, a cell is partly crystallised if its cations' strongest Bragg peak is over half a perfect crystal's. Glassy ones have 0.15 to 0.4 of it, and some lie between.", "The hybrid's gaps of these glasses can miss those of real films by about 2 eV either way. Silica's is 9.9 eV against a measured 8.9 (Afanas'ev and Stesmans, 2000)."], "this_stack": {"electron_barrier_ev": 3.943, "hole_barrier_ev": 5.602, "r2scan_gap_at_one_k_point_ev": 1.219}, "mean_of_all_stacks": {"electron_barrier_ev": 4.119, "hole_barrier_ev": 5.427, "percent_with_a_gap": 90.0}, "partly_crystallised": false, "strongest_bragg_peak_of_the_cations": 0.135, "mean_atom_of_the_channel_faces": {"bonds_to_insulator_anions": 2.0, "bonds_to_insulator_cations": 0.0, "bonds_along_the_face": 0.0, "share_with_under_four_bonds": 0.062}, "largest_force_left_ev_angstrom": 0.098, "quench_ps": 13.8, "structure_from_learned_potential": {"lattice_angstrom": [[11.106, 0.0, 0.0], [0.0, 11.106, 0.0], [0.0, 0.0, 31.849]], "sites_fractional": [["Si", 0.0264, 0.9536, 0.4393], ["Ge", 0.1921, 0.2105, 0.4437], ["Si", 0.9902, 0.4747, 0.4358], ["Ge", 0.2756, 0.7523, 0.4267], ["Si", 0.4736, 0.9638, 0.4456], ["Ge", 0.786, 0.27, 0.4339], ["Si", 0.5108, 0.5087, 0.4436], ["Ge", 0.7834, 0.792, 0.4265], ["Si", 0.132, 0.371, 0.3935], ["Ge", 0.3711, 0.1253, 0.402], ["Si", 0.1344, 0.8628, 0.3866], ["Ge", 0.4003, 0.6148, 0.3904], ["Si", 0.6248, 0.3778, 0.398], ["Ge", 0.8972, 0.1417, 0.3872], ["Si", 0.618, 0.8886, 0.3929], ["Ge", 0.8876, 0.6225, 0.3932], ["Si", 0.0167, 0.2633, 0.3448], ["Ge", 0.2545, 0.0057, 0.3497], ["Si", 0.0032, 0.7451, 0.3471], ["Ge", 0.2522, 0.5016, 0.35], ["Si", 0.5009, 0.2478, 0.3538], ["Ge", 0.7513, 0.0074, 0.3495], ["Si", 0.5106, 0.7543, 0.3483], ["Ge", 0.7467, 0.5019, 0.351], ["Si", 0.1223, 0.125, 0.3051], ["Ge", 0.3778, 0.375, 0.3051], ["Si", 0.1223, 0.625, 0.3051], ["Ge", 0.3778, 0.875, 0.3051], ["Si", 0.6223, 0.125, 0.3051], ["Ge", 0.8778, 0.375, 0.3051], ["Si", 0.6223, 0.625, 0.3051], ["Ge", 0.8778, 0.875, 0.3051], ["Si", 0.0027, 0.0, 0.2615], ["Ge", 0.2472, 0.25, 0.2615], ["Si", 0.0027, 0.5, 0.2615], ["Ge", 0.2472, 0.75, 0.2615], ["Si", 0.5027, 0.0, 0.2615], ["Ge", 0.7472, 0.25, 0.2615], ["Si", 0.5027, 0.5, 0.2615], ["Ge", 0.7472, 0.75, 0.2615], ["Si", 0.1223, 0.375, 0.2179], ["Ge", 0.3778, 0.125, 0.2179], ["Si", 0.1223, 0.875, 0.2179], ["Ge", 0.3778, 0.625, 0.2179], ["Si", 0.6223, 0.375, 0.2179], ["Ge", 0.8778, 0.125, 0.2179], ["Si", 0.6223, 0.875, 0.2179], ["Ge", 0.8778, 0.625, 0.2179], ["Si", 0.0027, 0.25, 0.1744], ["Ge", 0.2472, 0.0, 0.1744], ["Si", 0.0027, 0.75, 0.1744], ["Ge", 0.2472, 0.5, 0.1744], ["Si", 0.5027, 0.25, 0.1744], ["Ge", 0.7472, 0.0, 0.1744], ["Si", 0.5027, 0.75, 0.1744], ["Ge", 0.7472, 0.5, 0.1744], ["Si", 0.1223, 0.125, 0.1308], ["Ge", 0.3778, 0.375, 0.1308], ["Si", 0.1223, 0.625, 0.1308], ["Ge", 0.3778, 0.875, 0.1308], ["Si", 0.6223, 0.125, 0.1308], ["Ge", 0.8778, 0.375, 0.1308], ["Si", 0.6223, 0.625, 0.1308], ["Ge", 0.8778, 0.875, 0.1308], ["Si", 0.9989, 0.0071, 0.0903], ["Ge", 0.2482, 0.2444, 0.0856], ["Si", 0.0075, 0.5007, 0.0858], ["Ge", 0.2491, 0.7443, 0.0868], ["Si", 0.5058, 0.9976, 0.0877], ["Ge", 0.7455, 0.2497, 0.0865], ["Si", 0.4999, 0.503, 0.0865], ["Ge", 0.755, 0.7414, 0.0878], ["Si", 0.1231, 0.3718, 0.0419], ["Ge", 0.3849, 0.1185, 0.0431], ["Si", 0.1212, 0.8826, 0.0518], ["Ge", 0.3763, 0.6236, 0.0397], ["Si", 0.6231, 0.38, 0.0441], ["Ge", 0.889, 0.1342, 0.0444], ["Si", 0.6227, 0.8634, 0.0475], ["Ge", 0.8867, 0.6243, 0.0408], ["Si", 0.9722, 0.2866, 0.9988], ["Ge", 0.2402, 0.994, 0.0036], ["Si", 0.0023, 0.7777, 0.0055], ["Ge", 0.2716, 0.4662, 0.9951], ["Si", 0.4888, 0.2667, 0.0032], ["Ge", 0.7723, 0.9778, 0.0113], ["Si", 0.5286, 0.726, 0.001], ["Ge", 0.7484, 0.5026, 0.9985], ["O", 0.5229, 0.0988, 0.6462], ["O", 0.7364, 0.6943, 0.613], ["O", 0.1451, 0.6116, 0.5364], ["O", 0.2555, 0.0436, 0.5291], ["B", 0.3893, 0.8895, 0.7485], ["B", 0.288, 0.4011, 0.8446], ["Si", 0.0982, 0.1228, 0.8625], ["O", 0.4444, 0.6304, 0.7803], ["B", 0.6251, 0.2756, 0.8064], ["O", 0.9835, 0.1858, 0.5212], ["O", 0.0556, 0.5306, 0.4768], ["O", 0.0894, 0.7509, 0.9651], ["O", 0.462, 0.9305, 0.7805], ["O", 0.7629, 0.52, 0.9426], ["O", 0.9881, 0.0714, 0.7334], ["Si", 0.1097, 0.3486, 0.6718], ["O", 0.7145, 0.9526, 0.8424], ["O", 0.8357, 0.3796, 0.6157], ["Si", 0.639, 0.0749, 0.8482], ["O", 0.3781, 0.1648, 0.5854], ["O", 0.7871, 0.7331, 0.9424], ["O", 0.354, 0.2592, 0.5105], ["Si", 0.176, 0.6763, 0.6516], ["B", 0.1615, 0.4807, 0.9074], ["O", 0.0316, 0.7539, 0.7533], ["Si", 0.9632, 0.5515, 0.8661], ["O", 0.5105, 0.9744, 0.5689], ["B", 0.0483, 0.268, 0.5442], ["O", 0.2004, 0.6059, 0.7803], ["O", 0.7684, 0.8516, 0.7788], ["B", 0.139, 0.6082, 0.4934], ["O", 0.7921, 0.1492, 0.743], ["O", 0.4898, 0.9852, 0.9391], ["O", 0.2003, 0.1163, 0.8271], ["O", 0.4821, 0.7771, 0.9563], ["O", 0.6205, 0.6183, 0.9979], ["O", 0.6597, 0.6441, 0.7717], ["O", 0.5543, 0.8193, 0.6434], ["O", 0.0886, 0.9368, 0.4845], ["O", 0.9271, 0.4227, 0.8467], ["Si", 0.4897, 0.4658, 0.5883], ["O", 0.5245, 0.984, 0.4936], ["Si", 0.7205, 0.7526, 0.7458], ["O", 0.5809, 0.5258, 0.8245], ["Si", 0.444, 0.0478, 0.6069], ["O", 0.8849, 0.7963, 0.5581], ["O", 0.8868, 0.3837, 0.4536], ["O", 0.6331, 0.2374, 0.6899], ["O", 0.775, 0.1637, 0.4755], ["O", 0.2751, 0.3313, 0.8092], ["O", 0.6933, 0.1792, 0.8185], ["O", 0.2152, 0.7529, 0.9057], ["Si", 0.2919, 0.926, 0.6739], ["O", 0.2725, 0.568, 0.6548], ["O", 0.0268, 0.6421, 0.8328], ["B", 0.5312, 0.9191, 0.5311], ["O", 0.3857, 0.3548, 0.9851], ["O", 0.5158, 0.6096, 0.5929], ["O", 0.3053, 0.8045, 0.7585], ["B", 0.9502, 0.9123, 0.8701], ["O", 0.3926, 0.4619, 0.8522], ["O", 0.6476, 0.1207, 0.8958], ["O", 0.4236, 0.4412, 0.5438], ["O", 0.2546, 0.3601, 0.6702], ["O", 0.7183, 0.0138, 0.9612], ["O", 0.2335, 0.4882, 0.9419], ["Si", 0.8216, 0.6718, 0.5728], ["B", 0.8905, 0.9465, 0.6607], ["O", 0.5619, 0.7977, 0.5309], ["O", 0.8294, 0.708, 0.7154], ["B", 0.9658, 0.3189, 0.8281], ["O", 0.187, 0.1914, 0.7472], ["O", 0.0218, 0.2491, 0.9521], ["O", 0.1491, 0.7005, 0.6027], ["O", 0.9595, 0.5381, 0.7661], ["B", 0.1698, 0.7095, 0.5609], ["B", 0.188, 0.8001, 0.944], ["O", 0.0767, 0.2066, 0.6725], ["O", 0.3718, 0.8602, 0.4518], ["O", 0.9254, 0.5781, 0.585], ["Si", 0.9485, 0.4045, 0.7471], ["O", 0.0587, 0.4014, 0.7149], ["Si", 0.2867, 0.1772, 0.5465], ["B", 0.793, 0.8874, 0.8184], ["Si", 0.3158, 0.6917, 0.7906], ["O", 0.9691, 0.3089, 0.7855], ["O", 0.9961, 0.3741, 0.5545], ["O", 0.059, 0.4237, 0.632], ["O", 0.5622, 0.1958, 0.967], ["O", 0.3896, 0.1324, 0.7803], ["O", 0.0478, 0.9701, 0.5649], ["O", 0.7679, 0.2582, 0.5483], ["B", 0.4545, 0.8699, 0.9295], ["O", 0.4989, 0.0552, 0.8379], ["O", 0.3391, 0.9676, 0.6283], ["O", 0.2421, 0.7913, 0.6711], ["Si", 0.5965, 0.6848, 0.6254], ["B", 0.1115, 0.1652, 0.9467], ["O", 0.9677, 0.8649, 0.678], ["O", 0.1629, 0.2459, 0.5579], ["O", 0.0421, 0.9897, 0.8658], ["Si", 0.7204, 0.2694, 0.7291], ["Si", 0.8379, 0.158, 0.5212], ["O", 0.844, 0.6199, 0.8831], ["O", 0.1931, 0.4178, 0.8713], ["O", 0.3047, 0.7335, 0.8391], ["B", 0.58, 0.7669, 0.6823], ["O", 0.8924, 0.8706, 0.9841], ["O", 0.6968, 0.1894, 0.621], ["Si", 0.0563, 0.6362, 0.7829], ["O", 0.5707, 0.6052, 0.4761], ["B", 0.8705, 0.0798, 0.7211], ["O", 0.1861, 0.0104, 0.6917], ["B", 0.6179, 0.1737, 0.6533], ["Si", 0.1513, 0.9418, 0.5306], ["Si", 0.9562, 0.441, 0.597], ["O", 0.4237, 0.4172, 0.4697], ["O", 0.1603, 0.1455, 0.9084], ["O", 0.6186, 0.821, 0.7175], ["O", 0.6349, 0.3192, 0.7668], ["O", 0.8256, 0.0234, 0.541], ["Si", 0.6013, 0.0779, 0.9406], ["O", 0.2582, 0.8906, 0.9603], ["Si", 0.2622, 0.1964, 0.7904], ["B", 0.7953, 0.6205, 0.9221], ["O", 0.8891, 0.9093, 0.4375], ["B", 0.5043, 0.4365, 0.8366], ["O", 0.8232, 0.3736, 0.7228], ["O", 0.4102, 0.4231, 0.6274], ["O", 0.9126, 0.8902, 0.9107], ["B", 0.312, 0.4526, 0.6507], ["O", 0.0214, 0.0975, 0.4254], ["O", 0.9016, 0.8605, 0.8356], ["O", 0.8621, 0.3749, 0.9951], ["B", 0.4493, 0.0392, 0.7992], ["O", 0.9971, 0.2226, 0.8528], ["O", 0.8279, 0.0244, 0.6858], ["O", 0.5877, 0.6425, 0.6754], ["O", 0.2108, 0.8149, 0.5433], ["B", 0.3104, 0.7769, 0.8786], ["O", 0.8716, 0.9566, 0.6189], ["O", 0.145, 0.108, 0.9828], ["O", 0.6144, 0.3941, 0.5891], ["B", 0.5601, 0.6027, 0.7919], ["Si", 0.6452, 0.6998, 0.5056], ["O", 0.5433, 0.3206, 0.8345], ["O", 0.729, 0.6214, 0.5373], ["Si", 0.9698, 0.7445, 0.7067], ["O", 0.4067, 0.8438, 0.8913], ["O", 0.0505, 0.5335, 0.907], ["B", 0.4021, 0.3728, 0.5092], ["Si", 0.7282, 0.306, 0.5936], ["O", 0.2125, 0.6768, 0.47], ["O", 0.738, 0.7765, 0.4786], ["Si", 0.9069, 0.9361, 0.5706], ["B", 0.8587, 0.8303, 0.9412], ["O", 0.398, 0.9334, 0.7091], ["Si", 0.1115, 0.1184, 0.7118], ["O", 0.0521, 0.6527, 0.6783]]}, "structure_after_r2scan": {"lattice_angstrom": [[11.106, 0.0, 0.0], [0.0, 11.106, 0.0], [0.0, 0.0, 31.849]], "sites_fractional": [["Si", 0.0085, 0.9539, 0.4386], ["Ge", 0.1834, 0.2083, 0.4418], ["Si", 0.9845, 0.4787, 0.4341], ["Ge", 0.2647, 0.7522, 0.4275], ["Si", 0.462, 0.9679, 0.4432], ["Ge", 0.7797, 0.2761, 0.431], ["Si", 0.4952, 0.5076, 0.4415], ["Ge", 0.7692, 0.7877, 0.4254], ["Si", 0.1255, 0.3724, 0.3932], ["Ge", 0.3651, 0.1283, 0.4012], ["Si", 0.1256, 0.8634, 0.388], ["Ge", 0.3881, 0.6168, 0.3898], ["Si", 0.6173, 0.3813, 0.3975], ["Ge", 0.8858, 0.144, 0.3853], ["Si", 0.6089, 0.8872, 0.3923], ["Ge", 0.8801, 0.6246, 0.3926], ["Si", 0.0141, 0.2611, 0.3446], ["Ge", 0.251, 0.0026, 0.35], ["Si", 0.0005, 0.7445, 0.3468], ["Ge", 0.2468, 0.4984, 0.3487], ["Si", 0.4979, 0.2467, 0.3531], ["Ge", 0.7469, 0.0039, 0.3491], ["Si", 0.5052, 0.7514, 0.3477], ["Ge", 0.7442, 0.5003, 0.3502], ["Si", 0.1223, 0.125, 0.3051], ["Ge", 0.3778, 0.375, 0.3051], ["Si", 0.1223, 0.625, 0.3051], ["Ge", 0.3778, 0.875, 0.3051], ["Si", 0.6223, 0.125, 0.3051], ["Ge", 0.8778, 0.375, 0.3051], ["Si", 0.6223, 0.625, 0.3051], ["Ge", 0.8778, 0.875, 0.3051], ["Si", 0.0027, 0.0, 0.2615], ["Ge", 0.2472, 0.25, 0.2615], ["Si", 0.0027, 0.5, 0.2615], ["Ge", 0.2472, 0.75, 0.2615], ["Si", 0.5027, 0.0, 0.2615], ["Ge", 0.7472, 0.25, 0.2615], ["Si", 0.5027, 0.5, 0.2615], ["Ge", 0.7472, 0.75, 0.2615], ["Si", 0.1223, 0.375, 0.2179], ["Ge", 0.3778, 0.125, 0.2179], ["Si", 0.1223, 0.875, 0.2179], ["Ge", 0.3778, 0.625, 0.2179], ["Si", 0.6223, 0.375, 0.2179], ["Ge", 0.8778, 0.125, 0.2179], ["Si", 0.6223, 0.875, 0.2179], ["Ge", 0.8778, 0.625, 0.2179], ["Si", 0.0027, 0.25, 0.1744], ["Ge", 0.2472, 0.0, 0.1744], ["Si", 0.0027, 0.75, 0.1744], ["Ge", 0.2472, 0.5, 0.1744], ["Si", 0.5027, 0.25, 0.1744], ["Ge", 0.7472, 0.0, 0.1744], ["Si", 0.5027, 0.75, 0.1744], ["Ge", 0.7472, 0.5, 0.1744], ["Si", 0.1223, 0.125, 0.1308], ["Ge", 0.3778, 0.375, 0.1308], ["Si", 0.1223, 0.625, 0.1308], ["Ge", 0.3778, 0.875, 0.1308], ["Si", 0.6223, 0.125, 0.1308], ["Ge", 0.8778, 0.375, 0.1308], ["Si", 0.6223, 0.625, 0.1308], ["Ge", 0.8778, 0.875, 0.1308], ["Si", 0.9955, 0.0097, 0.0906], ["Ge", 0.2476, 0.2436, 0.0858], ["Si", 0.0059, 0.5011, 0.0859], ["Ge", 0.2472, 0.746, 0.0872], ["Si", 0.5034, 0.9997, 0.0874], ["Ge", 0.7431, 0.2508, 0.0866], ["Si", 0.497, 0.5045, 0.0859], ["Ge", 0.7525, 0.7449, 0.0875], ["Si", 0.1198, 0.3682, 0.0423], ["Ge", 0.3822, 0.119, 0.0415], ["Si", 0.1169, 0.8841, 0.0526], ["Ge", 0.3698, 0.6255, 0.0386], ["Si", 0.618, 0.3783, 0.0436], ["Ge", 0.8841, 0.1335, 0.0435], ["Si", 0.6181, 0.8651, 0.0463], ["Ge", 0.8833, 0.6252, 0.0408], ["Si", 0.9676, 0.2858, 0.9992], ["Ge", 0.2332, 0.9946, 0.0041], ["Si", 0.9982, 0.78, 0.0067], ["Ge", 0.2659, 0.4635, 0.9968], ["Si", 0.484, 0.2683, 0.0012], ["Ge", 0.7646, 0.9809, 0.0102], ["Si", 0.5238, 0.7271, 0.0004], ["Ge", 0.7433, 0.503, 0.0], ["O", 0.4996, 0.1025, 0.6432], ["O", 0.6972, 0.7068, 0.6133], ["O", 0.1169, 0.6241, 0.537], ["O", 0.2184, 0.0561, 0.5299], ["B", 0.3539, 0.9131, 0.7489], ["B", 0.2371, 0.4001, 0.845], ["Si", 0.0451, 0.1064, 0.8591], ["O", 0.4123, 0.6564, 0.7751], ["B", 0.5815, 0.3154, 0.8028], ["O", 0.9565, 0.2001, 0.5234], ["O", 0.0511, 0.5391, 0.4743], ["O", 0.0843, 0.7519, 0.9661], ["O", 0.434, 0.9507, 0.7791], ["O", 0.7529, 0.5174, 0.9437], ["O", 0.9449, 0.0732, 0.7331], ["Si", 0.0668, 0.3529, 0.6726], ["O", 0.737, 0.033, 0.8226], ["O", 0.7833, 0.4037, 0.6108], ["Si", 0.6404, 0.1228, 0.8427], ["O", 0.3511, 0.1711, 0.5839], ["O", 0.779, 0.7313, 0.9447], ["O", 0.3233, 0.2678, 0.5099], ["Si", 0.1429, 0.6858, 0.6529], ["B", 0.139, 0.4779, 0.9113], ["O", 0.9912, 0.7675, 0.7544], ["Si", 0.9447, 0.5581, 0.8669], ["O", 0.4788, 0.9754, 0.5673], ["B", 0.0194, 0.2834, 0.5462], ["O", 0.1694, 0.6266, 0.7782], ["O", 0.7345, 0.8732, 0.7745], ["B", 0.1274, 0.6179, 0.494], ["O", 0.7511, 0.16, 0.7432], ["O", 0.4901, 0.9863, 0.9354], ["O", 0.1548, 0.1079, 0.826], ["O", 0.4832, 0.7786, 0.9548], ["O", 0.613, 0.6169, 0.9979], ["O", 0.6292, 0.6609, 0.7762], ["O", 0.5067, 0.8156, 0.6447], ["O", 0.0601, 0.9382, 0.4856], ["O", 0.9142, 0.4282, 0.8479], ["Si", 0.4461, 0.4718, 0.5842], ["O", 0.505, 0.993, 0.4923], ["Si", 0.6852, 0.7634, 0.7463], ["O", 0.5254, 0.5528, 0.8267], ["Si", 0.415, 0.0526, 0.6051], ["O", 0.844, 0.8107, 0.5591], ["O", 0.882, 0.3869, 0.4521], ["O", 0.609, 0.2475, 0.6853], ["O", 0.7613, 0.1711, 0.4728], ["O", 0.216, 0.3306, 0.8101], ["O", 0.6695, 0.2553, 0.8243], ["O", 0.2058, 0.758, 0.9061], ["Si", 0.2565, 0.9373, 0.6731], ["O", 0.2317, 0.5714, 0.6564], ["O", 0.0005, 0.6528, 0.833], ["B", 0.5062, 0.9244, 0.5289], ["O", 0.3815, 0.357, 0.9823], ["O", 0.4825, 0.6121, 0.5915], ["O", 0.2677, 0.8314, 0.7599], ["B", 0.8984, 0.9017, 0.8683], ["O", 0.3292, 0.4834, 0.8454], ["O", 0.6463, 0.1245, 0.8929], ["O", 0.3824, 0.4591, 0.5388], ["O", 0.2102, 0.3604, 0.6652], ["O", 0.717, 0.0177, 0.9588], ["O", 0.2102, 0.4906, 0.9454], ["Si", 0.786, 0.6845, 0.574], ["B", 0.8473, 0.9556, 0.661], ["O", 0.5373, 0.8033, 0.5274], ["O", 0.7923, 0.7142, 0.7159], ["B", 0.9353, 0.321, 0.8289], ["O", 0.1488, 0.1858, 0.7468], ["O", 0.0078, 0.2423, 0.9519], ["O", 0.1148, 0.7083, 0.6041], ["O", 0.9306, 0.5475, 0.7663], ["B", 0.1388, 0.7205, 0.5626], ["B", 0.1828, 0.8013, 0.9454], ["O", 0.0289, 0.2123, 0.6739], ["O", 0.3593, 0.8659, 0.4498], ["O", 0.8938, 0.5958, 0.587], ["Si", 0.9181, 0.4124, 0.7484], ["O", 0.0319, 0.4062, 0.7175], ["Si", 0.2552, 0.1886, 0.5465], ["B", 0.7608, 0.9162, 0.8132], ["Si", 0.2836, 0.7132, 0.7893], ["O", 0.9335, 0.3145, 0.7859], ["O", 0.9652, 0.3886, 0.5569], ["O", 0.0034, 0.4308, 0.6362], ["O", 0.5569, 0.1978, 0.9643], ["O", 0.3511, 0.1463, 0.7842], ["O", 0.0123, 0.9792, 0.5656], ["O", 0.7343, 0.2734, 0.5437], ["B", 0.453, 0.8703, 0.9281], ["O", 0.5062, 0.0844, 0.8298], ["O", 0.3073, 0.9787, 0.6279], ["O", 0.2166, 0.7985, 0.6711], ["Si", 0.5584, 0.6862, 0.6255], ["B", 0.0862, 0.1487, 0.9451], ["O", 0.9239, 0.8724, 0.6775], ["O", 0.1357, 0.2636, 0.5591], ["O", 0.9755, 0.9811, 0.8506], ["Si", 0.6866, 0.2818, 0.7267], ["Si", 0.8117, 0.171, 0.52], ["O", 0.8233, 0.6196, 0.8839], ["O", 0.1642, 0.3958, 0.8791], ["O", 0.2833, 0.7502, 0.838], ["B", 0.5393, 0.763, 0.683], ["O", 0.8884, 0.8712, 0.9841], ["O", 0.6694, 0.1973, 0.6164], ["Si", 0.0246, 0.6491, 0.7828], ["O", 0.5499, 0.6051, 0.475], ["B", 0.8265, 0.0855, 0.7218], ["O", 0.141, 0.0143, 0.6881], ["B", 0.5931, 0.18, 0.6495], ["Si", 0.1179, 0.9512, 0.5319], ["Si", 0.9136, 0.4557, 0.5977], ["O", 0.4058, 0.4142, 0.4664], ["O", 0.1016, 0.1014, 0.9062], ["O", 0.5773, 0.8202, 0.7176], ["O", 0.5907, 0.3341, 0.7608], ["O", 0.7938, 0.0389, 0.5411], ["Si", 0.5999, 0.0812, 0.9379], ["O", 0.2569, 0.8881, 0.9618], ["Si", 0.2166, 0.1947, 0.7915], ["B", 0.7815, 0.6194, 0.9239], ["O", 0.8722, 0.9076, 0.4353], ["B", 0.4432, 0.462, 0.8319], ["O", 0.7939, 0.3829, 0.7228], ["O", 0.3597, 0.4311, 0.6215], ["O", 0.9085, 0.8813, 0.9108], ["B", 0.2668, 0.4567, 0.6477], ["O", 0.0058, 0.0956, 0.4234], ["O", 0.8133, 0.8475, 0.844], ["O", 0.8605, 0.3776, 0.9955], ["B", 0.4301, 0.0605, 0.7976], ["O", 0.9566, 0.2197, 0.8522], ["O", 0.7815, 0.0295, 0.6869], ["O", 0.5541, 0.6394, 0.675], ["O", 0.1801, 0.8275, 0.5466], ["B", 0.298, 0.7839, 0.8785], ["O", 0.8336, 0.9722, 0.6193], ["O", 0.1446, 0.1084, 0.98], ["O", 0.5627, 0.3878, 0.5839], ["B", 0.5213, 0.6261, 0.7925], ["Si", 0.6218, 0.7027, 0.504], ["O", 0.4791, 0.3482, 0.8239], ["O", 0.6992, 0.6263, 0.5383], ["Si", 0.9317, 0.7549, 0.7074], ["O", 0.3995, 0.8438, 0.8904], ["O", 0.0369, 0.5451, 0.9065], ["B", 0.3719, 0.3806, 0.5061], ["Si", 0.6872, 0.3162, 0.5887], ["O", 0.2119, 0.684, 0.4743], ["O", 0.7218, 0.7716, 0.4776], ["Si", 0.8707, 0.9497, 0.5712], ["B", 0.8528, 0.8264, 0.9426], ["O", 0.3586, 0.9565, 0.7092], ["Si", 0.0685, 0.1194, 0.7113], ["O", 0.0192, 0.6664, 0.6801]]}, "definitions": "The barrier for holes is the channel's valence edge less the insulator's, and that for electrons is the insulator's conduction edge less the channel's. By our own rule, the glass's valence edge passes over one filled level for every 20 anions, which in oxides usually puts it 0.2 to 0.7 eV under the highest, and with nitrogen can put it further. Its conduction edge passes over up to as many empty levels that are spread over fewer than ten atoms.", "run_times": ["r²SCAN and HSE06 on the channel's crystal in our DFT code (8 atoms): 40 s on 16 vCPUs (AMD EPYC).", "melt, quench and vibrations of the glass with PET-MAD, 6 runs (121 atoms): 1,122 to 1,188 s each on 4 vCPUs (Intel Xeon).", "r²SCAN relaxation of the glass in our DFT code, 6 runs (121 atoms): 136 to 361 s each on 16 vCPUs (AMD EPYC, Intel Xeon).", "levels of the glass in our DFT code, once with HSE06 and twice with dielectric-dependent PBE0, 6 runs (121 atoms): 180 to 384 s each on 16 vCPUs (AMD EPYC, Intel Xeon).", "melt and quench of the insulator on the channel with PET-MAD, 10 runs (247 atoms): 1,205 to 1,570 s each on 16 vCPUs (AMD EPYC, Intel Xeon).", "r²SCAN relaxation of the stack in our DFT code, 10 runs (247 atoms): 220 to 600 s each on 16 vCPUs (AMD EPYC, Intel Xeon)."]}